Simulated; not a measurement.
{"formula": "MgCo", "space_group": "Fd-3m", "property": "phonon-limited electrical resistivity", "method": {"name": "Harmonic phonons and their coupling to each spin's electrons by linear response in PBEsol, without spin–orbit coupling, and then the Boltzmann equation with the spins held in the ground state's order, whose result our own script scales to the converged plasma energies", "program": "dft", "known_error": "It leaves out magnons and disorder of the spins, and in our tests it gave 0.24 to 0.79 times the measured resistivities of seven magnets that are ordered at 300 K, and Fe's current a polarisation of 21%, against 77% measured in a film (arXiv:2412.20531)."}, "notes": ["The mesh of phonons stands for a supercell 11 Å wide.", "The current is shared between the spins by Ziman's formula, as if only phonons scattered, and no collision flipped a spin.", "Magnons and disorder of the spins are left out. They add to the resistivity and mix the two spins' currents, the more so the nearer the ordering temperature is, which isn't calculated here.", "A magnet's phonons are interpolated plainly, with no correction from the mesh for the Fermi surface, which can put λ a fifth or more off.", "These numbers are for spins that are held in order, which can itself make directions differ. If the real crystal orders only below 300 K, or not at all, then at 300 K its current isn't polarised, and any disordered moments may scatter more than the phonons do.", "It's in PBEsol since we don't run r²SCAN's linear response on magnets.", "The remaining notes are on the crystal's structure and ground state.", "r²SCAN puts the magnetic metals Cr, Fe and Co too low in energy beside many of their compounds, so one that has been made can seem unstable, most of all where that element is among its competing phases.", "r²SCAN can give a metal moments that are too large, or that the real one lacks, and can choose the wrong order."], "caution": "Some of these results are doubtful; see the notes after them.", "values": {"resistivity_300K_microohm_cm": 25, "current_weighted_mean_free_path_300K_nm": 15, "currents_spin_polarisation_towards_the_majority_percent": 91, "carriers_by_spin": {"majority": {"plasma_energy_eV": 2.5, "states_at_fermi_level_per_eV_per_atom": 0.2, "electron_phonon_coupling_lambda": 0.14, "transport_electron_phonon_coupling": 0.14}, "minority": {"plasma_energy_eV": 1.3, "states_at_fermi_level_per_eV_per_atom": 0.95, "electron_phonon_coupling_lambda": 0.87, "transport_electron_phonon_coupling": 0.87}}}, "structure": {"origin_choice": 2, "cell": {"a": 11.351}, "sites": [["Mg", "48f", 0.4256, 0.125, 0.125], ["Co", "16c", 0, 0, 0], ["Co", "32e", 0.2016, 0.2016, 0.2016]], "relaxed_in": "r²SCAN", "starting_structure": "a calculated one from the Materials Project"}, "ground_state": {"method": "r²SCAN", "program": "dft", "energy_above_hull_meV_per_atom": 42, "magnetic_order": "ferromagnetic"}, "notes_on_the_results": {"notes": ["The values aren't for the structure given, but for the one to which it relaxes again in PBEsol, where its volume is 3.9% smaller. The moments within its atoms' spheres are 35% below the ground state's, and its net moment is 1.08 μB per formula unit, against the ground state's 1.60.", "Any mean free path isn't scaled to the converged plasma energies, and its convergence wasn't checked. With an eighth of the points on the mesh for the Fermi surface, the resistivity differs by 11%. For any spin that carries much of the current, the full mesh's density of states is within 3% of the converged one. The phonons' own mesh wasn't refined. At q = (0.5, 0.5, 0.5) in the reciprocal axes of the cell that is given, where a distortion would double the primitive cell, the phonons are merely interpolated, so an instability there could be missed."]}, "run_times": {"this_property": ["PBEsol single point, 2 runs (24 atoms, spin-polarised): 13 s (3×3×3 k-mesh) and 27 s (7×7×7 k-mesh) on 4 vCPUs.", "PBEsol relaxation (24 atoms, 5×5×5 k-mesh, spin-polarised, 5 steps): 7 s on 16 vCPUs (AMD EPYC 9R45).", "PBEsol DFPT electron–phonon coupling with its ground state and Boltzmann resistivity (24 atoms, 108 k-points, 4-point q-mesh, 2,048-point fine k- and q-mesh, spin-polarised): 2.8 h on 60 vCPUs (Intel Xeon).", "Together these used 165 vCPU-hours."]}}